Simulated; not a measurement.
{"formula": "Cu2HgSnTe2Se2", "space_group": "C2", "property": "lattice thermal conductivity", "of": {"temperature_K": 300}, "method": {"name": "the phonons' Boltzmann equation with three-phonon, four-phonon and isotope scattering but none by electrons, and wave-like tunnelling between branches, on forces from r²SCAN+rVV10", "program": "The DFT code, phono3py 4.13 and FourPhonon 1.3, with our own scripts for the force constants", "known_error": "In our test of r²SCAN near 300 K on 44 crystals that are bonded in three dimensions, it lay typically 13% above single crystals' measured values and 50% above polycrystals', and one in ten was off by a factor of 2. None of those was a metal or a magnet, or held hydrogen."}, "notes": ["Te and Se are ordered here on sites with like surroundings, over which a real sample may mix them at random. The conductivity is the ordered model's. Scattering by disorder is left out, so the disordered alloy's may be several times lower, above all where it mixes unlike masses.", "The conductivity is a mean over directions, for the perfect lattice as it is at 0 K, whether or not that survives to this temperature.", "The force constants were fitted to the forces in 178 randomly displaced supercells, without the long-range forces of Born charges, which need a gap.", "The strongest bonds set the cubic forces' share, which says little of a loosely held atom.", "The carriers' medians are weighted by the heat that each mode carries, and that of the free path needn't be the product of the other two. These medians follow whichever modes still carry the heat, so more scattering can raise them.", "Branches are counted from the lowest at each wavevector.", "The phonons' mesh has 1,210 wavevectors, and a listed mode's share of the heat is that of all its equivalent wavevectors together. The modes nearest Γ also stand for the longer waves that the mesh misses, so their shares, and those of the lowest frequencies, depend on the mesh. The four-phonon rates are sampled at random, so the lifetime and share of a mode that is scattered mostly that way can be far off.", "Tunnelling between branches is in the conductivity, and is left out of the shares of the heat and of the medians.", "The heat capacity and the diffusivity too are the vibrations' alone.", "The supercells' electrons are smeared by 0.2 eV, which weakens any anomaly that comes from the Fermi surface.", "Wavevectors q are in the reciprocal axes of the conventional cell.", "The values leave out spin–orbit coupling.", "The remaining notes are on the crystal's structure and ground state.", "r²SCAN+rVV10 puts Cu's and Ag's filled d levels too high, so such a compound's gap is typically 0.6 to 1.1 eV too narrow, and can close."], "values": {"conductivity_W_per_m_K": 1.8, "conductivity_by_axis_W_per_m_K": {"a": 1.6, "b": 2.1, "c": 2.0}, "principal_conductivities_W_per_m_K": [1.4, 2.0, 2.1], "isotopically_pure_conductivity_W_per_m_K": 1.8, "conductivity_in_100_nm_grains_W_per_m_K": 1.1, "conductivity_by_axis_within_one_100_nm_grain_W_per_m_K": {"a": 0.91, "b": 1.2, "c": 1.2}, "frequency_below_which_heat_is_carried_in_100_nm_grains_cm-1": {"50%": 37, "90%": 85}, "percent_of_heat_by_the_lowest_three_branches_in_100_nm_grains": 50, "lattice_thermal_diffusivity_mm2_per_s": 1.2, "isochoric_heat_capacity_MJ_per_m3_K": 1.49, "heat_carriers": {"median_free_path_nm": 57, "median_speed_km_per_s": 1.7, "median_lifetime_ps": 36, "percent_of_heat_capacity_that_carries_half_the_heat": 0.41}, "frequency_below_which_heat_is_carried_cm-1": {"50%": 21, "90%": 76}, "percent_of_heat_by_frequency_cm-1": {"0 to 10": 11, "10 to 20": 37, "20 to 30": 18, "30 to 40": 4, "40 to 50": 8, "50 to 60": 5, "60 to 70": 4, "70 to 80": 4, "80 to 90": 4, "over 90": 4}, "percent_of_heat_by_branch": {"1": 31, "2": 24, "3": 15, "4": 5, "5": 5, "6": 3, "7 to 24": 17}, "modes_that_carry_the_most_heat": [{"branch": 1, "at": "q = (0, 1/11, 0)", "equivalent_wavevectors": 2, "frequency_cm-1": 10, "speed_km_per_s": 1.9, "lifetime_ps": 320, "percent_of_heat": 3.9}, {"branch": 3, "at": "q = (1/5, 0, 0)", "equivalent_wavevectors": 2, "frequency_cm-1": 19, "speed_km_per_s": 3.2, "lifetime_ps": 100, "percent_of_heat": 3.6}, {"branch": 1, "at": "q = (1/5, 0, −1/11)", "equivalent_wavevectors": 2, "frequency_cm-1": 8, "speed_km_per_s": 1.7, "lifetime_ps": 320, "percent_of_heat": 3.1}, {"branch": 2, "at": "q = (0, 1/11, 0)", "equivalent_wavevectors": 2, "frequency_cm-1": 10, "speed_km_per_s": 1.9, "lifetime_ps": 230, "percent_of_heat": 2.6}, {"branch": 3, "at": "q = (0, 1/11, 0)", "equivalent_wavevectors": 2, "frequency_cm-1": 17, "speed_km_per_s": 3.2, "lifetime_ps": 77, "percent_of_heat": 2.6}, {"branch": 2, "at": "q = (1/5, 1/11, −1/11)", "equivalent_wavevectors": 4, "frequency_cm-1": 13, "speed_km_per_s": 1.8, "lifetime_ps": 120, "percent_of_heat": 2.2}, {"branch": 1, "at": "q = (1/5, 1/11, 0)", "equivalent_wavevectors": 4, "frequency_cm-1": 10, "speed_km_per_s": 1.3, "lifetime_ps": 230, "percent_of_heat": 2.2}, {"branch": 1, "at": "q = (0, 0, 1/11)", "equivalent_wavevectors": 2, "frequency_cm-1": 8, "speed_km_per_s": 1.8, "lifetime_ps": 190, "percent_of_heat": 2.2}], "heat_capacity_weighted_anharmonic_linewidth_percent_of_frequency": 3.4, "cubic_forces_at_classical_thermal_displacements_percent_of_harmonic": 24, "four_phonon_percent_of_heat_carrying_phonons_scattering": 25, "tunnelling_percent_of_conductivity": 4}, "structure": {"cell": {"a": 13.254, "b": 6.028, "c": 6.018, "beta": 116.4}, "sites": [["Cu", "4c", 0.2499, 0, 0.2766], ["Hg", "2a", 0, 0.4976, 0], ["Sn", "2b", 0, 0.0284, 0.5], ["Te", "4c", 0.1451, 0.7609, 0.8873], ["Se", "4c", 0.14, 0.2514, 0.3918]], "relaxed_in": "r²SCAN+rVV10", "starting_structure": "a calculated one from the Open Quantum Materials Database"}, "ground_state": {"method": "r²SCAN+rVV10", "program": "dft", "energy_above_hull_meV_per_atom": 23, "magnetic_order": "none"}, "notes_on_the_results": {"notes": ["The direction of the lowest principal value lies 11° from the normal to b and c.", "In r²SCAN+rVV10 the crystal has no gap, or one of under 0.1 eV. Heat that electrons carry, which is most of a good metal's, is left out, and so is their scattering of phonons. In our test, InAs, InSb and black phosphorus, whose calculated gaps are under 0.1 eV, came within 13% of their measured conductivities. Cu, TiC and θ-TaN came within 15% of the lattice's part in published calculations that have that scattering, but W was 4 times as high. Al was about 2 to 3.5 times as high as published even without it. TiN, HfN, TaC and NbC, which were checked for their high values, were 4 to 9 times as high as published lattice parts.", "The conductivity would be 36% higher without four-phonon scattering, and 1% lower in the relaxation-time approximation.", "Our own correction for the longest sound waves, which phono3py's mesh samples poorly, gives 16% of the conductivity.", "The grains' walls are taken to scatter every phonon. The conductivity in grains includes 0.08 W/(m K) of tunnelling, which was calculated again with the walls' scattering added to the modes' widths. The values by axis within one grain include tunnelling.", "Tunnelling isn't calculated again for the mean values without four-phonon scattering and with one isotope of each element, but is held at 0.08 W/(m K).", "By the fitted force constants, the lowest optical mode at Γ is 34 cm⁻¹, with 48% of its kinetic energy on Hg, 20% on Te, 20% on Cu and 11% on Se; and the lowest mode of the waves that double the cell, at the zone-boundary point q = (1, 0, 0), is 26 cm⁻¹, with 60% of its kinetic energy on Hg, 14% on Te and 12% on Se. Under 40 cm⁻¹ the fit can be off by tens of cm⁻¹, and can hide a weak instability. A mode can be low because its atoms are heavy, so these shares needn't show which atom is held most loosely.", "A separate calculation of its harmonic spectrum, by frozen waves, found no imaginary mode at its own wavevectors."]}, "run_times": {"this_property": ["Drawing of randomly displaced supercells: 1 s on 4 vCPUs (AMD EPYC).", "r²SCAN+rVV10 single point, 182 runs: from 19 s (32 atoms, 16 k-points) to 65 s (40 atoms, 36 k-points) on 16 vCPUs, summing to 1.7 h.", "phono3py and FourPhonon, phonon Boltzmann transport with three-phonon scattering and randomly sampled four-phonon processes, after a fit of force constants to given forces (8 atoms, 1,210 three-phonon q-points): 5.1 min on 16 vCPUs (Intel Xeon).", "Together these used 28 vCPU-hours."]}}